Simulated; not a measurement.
{"formula": "ZnSb2", "space_group": "P2_1/c", "property": "band gap under pressure", "method": {"name": "r²SCAN+rVV10, from cells of slightly less and more volume with the shape and atoms relaxed, at 0 K", "program": "dft", "known_error": "In our tests of r²SCAN on nine mostly stiff crystals without moments, the gap's dE/d ln V was on average 1.0 eV from the measured one and its dE/dP 7 meV per GPa, though a soft crystal's error per GPa can be many times that."}, "notes": ["The slopes leave out spin–orbit coupling, which can change them.", "The remaining notes are on the crystal's structure and ground state.", "Without spin–orbit coupling, a narrow gap in r²SCAN+rVV10 of a compound of Sb, Te, Hg or Tl can be too wide as well as too narrow."], "caution": "Some of these results are doubtful; see the notes after them.", "values": {"gap_slope_with_pressure_meV_per_GPa": 19.4, "gap_slope_with_log_volume_eV": -0.91, "least_direct_gap_slope_with_log_volume_eV": -1.23, "hydrostatic_bulk_modulus_GPa": 46.8}, "structure": {"cell": {"a": 10.102, "b": 8.443, "c": 8.788, "beta": 102.55}, "sites": [["Zn", "4e", 0.0888, 0.2488, 0.397], ["Zn", "4e", 0.3857, 0.5993, 0.7217], ["Sb", "4e", 0.0509, 0.7461, 0.3879], ["Sb", "4e", 0.241, 0.5065, 0.9247], ["Sb", "4e", 0.2441, 0.5024, 0.4458], ["Sb", "4e", 0.398, 0.5849, 0.2235]], "relaxed_in": "r²SCAN+rVV10", "starting_structure": "a guess, made by putting other elements into another crystal's structure, and relaxing or resizing it with learned potentials"}, "ground_state": {"method": "r²SCAN+rVV10", "program": "dft", "energy_above_hull_meV_per_atom": 0, "band_gap_eV": 0.54, "band_gap_with_spin_orbit_eV": 0.48, "magnetic_order": "none"}, "notes_on_the_results": {"notes": ["With 2% less and more volume (steps of 0.02 in ln V), and the shape and atoms relaxed, the pressure changes by +0.98 and −0.89 GPa, which is a bulk modulus of 46.8 GPa. Each 1% of volume changes a by 0.31%, b by 0.35% and c by 0.34%, and the angles too.", "The r²SCAN+rVV10 gap changes by +18 meV when squeezed and by −19 meV when stretched, so dE/d ln V is −0.91 eV and dE/dP is 19.4 meV per GPa.", "The least direct gap changes by +24 meV when squeezed and by −25 meV when stretched, so its dE/d ln V is −1.23 eV and its dE/dP is 26.3 meV per GPa.", "A slope of under 1 eV in the volume is within the method's error, so even its sign is unsure."]}, "run_times": {"this_property": ["r²SCAN+rVV10 relaxation in a fixed cell, 7 runs (24 atoms, 60 k-points): from 20 s (1 step) to 65 s (4 steps) on 16 vCPUs (AMD EPYC), summing to 5.5 min.", "r²SCAN+rVV10 single point with band energies, 3 runs (24 atoms, 36 k-points, bands at 43 k-points): 30 to 31 s each on 16 vCPUs (AMD EPYC), summing to 92 s.", "Together these used 1.9 vCPU-hours."]}}